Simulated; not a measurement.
{"material": "amorphous SiO₂/largely crystalline HfO₂ with an oxide layer of 75% Gd and 25% Sr", "family": "dipole layers between amorphous silica and largely crystalline hafnia", "design": {"dopant": "Sr", "codopant": "Gd", "share": 75}, "added_cations_1e14_per_cm2": {"Gd": 5.44, "Sr": 1.81}, "method": "Learned potentials made this structure. NEP89 quenched the two films, and PET-MAD relaxed them, and then, with every mass set to 25 u, melted the middle of the stack at 5000 K, held it at 3200 K for 4.5 ps, cooled it to 1400 K in 9 ps and then to 100 K, and relaxed it. r²SCAN in VASP at 420 eV (PAW, Γ point, dipole correction) then relaxed it for up to 12 steps, towards 0.12 eV/Å. Atoms tagged 0 stayed where the potentials put them, and those tagged 2 moved as one body. A threshold shift is the vacuum step of a blank, which is the same stack with a layer of HfO₂, less this stack's. The learned potential is poor for open 4f shells, so it melted Y in place of Gd, and only the DFT relaxation tells the two apart. There Gd is trivalent, with its 4f electrons held in the core, so their levels are left out of the gap. Our DFT code has no PAW file of Eu, Gd or Yb with 4f in the core, so VASP calculated these cells. The undoped ones are our DFT code's.", "check_against_measurements": "This method missed its check: for six elements, differences between mean shifts were 0.32 V off, where 0.25 was allowed and predicting no change gives 0.44. That supports a large change's direction, and not its size. The other quantities are unchecked. Measured with Gd alone, in other stacks: about −0.35 V from a cap of unknown dose, though +0.11 V without the gate's silicon overlayer (Caraveo-Frescas et al., Applied Physics Letters, 2012). Measured with Sr alone, in other stacks: the most negative of five caps of unknown dose (Kirsch et al., Applied Physics Letters, 2008), whose shifts were 0.25 to 0.6 V in size (Sivasubramani et al., VLSI Symposium 2007).", "limits": "There is no silicon channel, gate metal or fixed charge, and the layer was put at the interface by hand. The potentials have no explicit long-range electrostatics. PET-MAD's energies favour large dipoles more than r²SCAN's do, so it probably exaggerates differences between layers. The slab's free faces can set its gap. The melt's height is fixed by an assumed volume for each oxide, which the added thickness mostly repeats.", "note": "This is one small glass. Its step scatters from glass to glass by 0.6 to 1.2 V, depending on the layer, so only the mean of many is a prediction. A state's shares are of its weight inside VASP's PAW spheres, and another division would give other shares.", "zero_of_the_shifts": "The blank only adds HfO₂ to HfO₂, which should shift nothing, yet its vacuum step lies 0.26 ± 0.05 V from that of the stack with no layer, for an unknown cause. So the zero of these shifts is unsure by about that much, and those from the blank were mostly more negative than the measured ones.", "threshold_shift_of_all_cells_V": {"mean": -0.618, "standard_error": 0.074, "cells": 128, "mean_from_the_stack_with_no_layer": -0.353}, "r2SCAN": {"vacuum_step_hafnia_less_silica_eV": -1.097, "slab_gap_eV": 3.787, "highest_filled_state_shares": {"O": 0.96, "Si": 0.0, "Hf": 0.01, "Sr": 0.01, "Gd": 0.02}, "lowest_empty_state_shares": {"O": 0.15, "Si": 0.0, "Hf": 0.85, "Sr": 0.0, "Gd": 0.0}, "threshold_shift_V": -0.58, "largest_force_left_eV_per_angstrom": 0.436, "dopants": {"Gd": {"effective_coordination_number": 5.09, "oxygen_bond_angstrom": 2.276, "share_of_its_oxygens_on_Si": 0.61, "share_of_its_oxygens_on_Hf": 0.43}, "Sr": {"effective_coordination_number": 4.72, "oxygen_bond_angstrom": 2.487, "share_of_its_oxygens_on_Si": 0.6, "share_of_its_oxygens_on_Hf": 0.3}}, "Si_O_Si_bridges": 39, "oxygens_on_one_Si": 19, "O_O_bonds": 0}, "structure_from_the_learned_potentials": {"cell_angstrom": [10.5, 10.5, 29.0], "elements": "O O O O Si O O Si Si Si O O Si O O O O Si Si O O O O O Si Si O Si O O O O O Si Si Si O Si Si Si Si O O O O O O Si O O O O O O O O O O Si Si Si O O Si O O Si O O O Si O O O Hf O O Hf O O O Hf O O Hf O Hf Hf O O O O Hf Hf Hf O O O Hf Hf O O O O O O O Hf Hf Hf Hf O O Hf Hf O O O O Hf O O Hf Hf O Hf O Hf O O O Hf O O O O O O Hf O O O O O O Sr Gd O Sr O O Gd O Gd O Gd Gd O O O Gd O O", "tags": "0100101111100111011011101001101010000000011100100110101000010000011011102121121212222122211211122112222222111111122211111211211212121212222212111111111111111111111", "positions_angstrom": [[6.782, 2.084, 7.333], [8.872, 8.946, 10.473], [2.41, 1.189, 8.131], [6.141, 0.869, 5.094], [1.218, 4.4, 12.034], [6.708, 7.78, 6.362], [6.384, 6.232, 12.218], [10.133, 9.919, 11.15], [10.011, 4.994, 9.627], [5.622, 6.874, 10.994], [0.53, 2.98, 12.429], [4.824, 8.987, 5.215], [7.979, 6.825, 6.78], [3.835, 7.352, 13.774], [4.711, 5.938, 9.939], [0.957, 4.882, 10.458], [10.348, 5.186, 8.015], [2.33, 0.358, 9.593], [8.335, 7.643, 9.684], [9.706, 1.882, 7.736], [1.129, 0.32, 10.703], [4.754, 4.156, 14.117], [9.253, 6.375, 10.222], [5.014, 4.557, 7.531], [4.688, 2.123, 10.312], [10.426, 5.354, 6.4], [1.465, 5.712, 5.948], [0.487, 2.685, 16.386], [2.273, 9.299, 9.083], [2.702, 5.34, 8.226], [9.109, 3.792, 10.146], [10.083, 3.88, 5.844], [0.295, 1.589, 15.203], [9.359, 0.531, 8.57], [7.016, 2.098, 5.721], [4.957, 0.007, 5.822], [5.346, 5.989, 5.272], [6.513, 0.741, 8.19], [1.21, 9.049, 7.854], [5.143, 7.518, 5.882], [9.977, 2.309, 6.19], [6.749, 7.552, 9.995], [0.372, 8.549, 11.737], [0.778, 5.75, 12.83], [9.336, 6.486, 5.905], [7.905, 10.429, 8.209], [3.575, 0.941, 10.419], [2.366, 6.455, 7.099], [0.948, 1.643, 5.855], [4.438, 8.0, 11.453], [5.989, 1.363, 9.633], [7.331, 5.355, 6.969], [8.051, 8.559, 14.037], [8.602, 1.874, 5.381], [4.082, 3.404, 9.529], [1.222, 7.476, 7.644], [6.362, 3.542, 5.32], [3.753, 7.246, 6.745], [2.174, 0.802, 6.535], [3.976, 3.3, 12.976], [5.979, 4.816, 6.25], [10.334, 9.829, 8.129], [5.356, 10.391, 7.419], [4.13, 4.898, 8.847], [1.809, 9.721, 6.506], [2.851, 4.239, 12.226], [4.228, 8.765, 12.978], [3.577, 0.885, 5.714], [9.366, 0.778, 10.151], [4.961, 2.635, 11.839], [7.596, 8.031, 15.526], [8.545, 7.534, 8.1], [7.68, 5.55, 22.08], [9.551, 6.853, 20.202], [2.428, 6.669, 22.376], [2.352, 9.495, 20.016], [4.335, 9.876, 18.627], [9.43, 1.417, 22.378], [6.15, 7.249, 15.466], [7.678, 8.076, 21.888], [9.44, 1.548, 20.233], [4.178, 4.085, 23.476], [4.17, 2.829, 21.893], [5.929, 8.042, 23.839], [2.428, 1.42, 22.378], [3.049, 5.89, 16.177], [5.93, 6.668, 22.371], [4.178, 9.334, 23.474], [2.431, 5.235, 23.906], [3.22, 2.096, 13.819], [0.636, 9.892, 18.255], [0.676, 8.075, 21.89], [7.856, 7.945, 19.809], [2.508, 0.372, 18.435], [3.694, 2.056, 15.908], [5.932, 5.234, 23.9], [0.677, 2.826, 21.895], [4.167, 1.939, 18.002], [4.338, 2.912, 19.726], [5.93, 1.418, 22.376], [9.43, 2.79, 23.848], [2.426, 8.042, 23.846], [5.929, 10.482, 23.903], [2.43, 10.484, 23.904], [4.178, 0.303, 22.084], [7.678, 2.826, 21.892], [5.88, 7.224, 20.242], [4.659, 5.996, 15.081], [7.659, 2.781, 19.755], [0.463, 3.074, 19.682], [4.031, 8.28, 19.819], [2.44, 6.94, 20.168], [7.249, 9.55, 16.155], [0.679, 9.331, 23.475], [7.68, 9.33, 23.473], [9.43, 10.48, 23.905], [1.124, 4.588, 18.717], [2.397, 1.901, 20.018], [7.555, 9.587, 18.726], [9.328, 0.216, 18.68], [4.232, 7.133, 18.187], [7.68, 0.301, 22.086], [2.486, 5.93, 18.057], [5.712, 5.705, 18.384], [9.428, 8.039, 23.842], [0.702, 8.274, 19.72], [5.912, 1.625, 20.25], [7.681, 4.084, 23.473], [7.827, 1.669, 18.076], [9.428, 5.233, 23.902], [6.178, 4.083, 19.528], [0.68, 4.082, 23.479], [0.362, 1.922, 17.96], [5.928, 2.793, 23.844], [2.821, 0.414, 16.404], [0.68, 0.299, 22.085], [0.681, 5.548, 22.086], [2.428, 2.793, 23.85], [9.431, 6.667, 22.373], [4.17, 8.078, 21.89], [7.574, 6.463, 18.444], [4.178, 5.552, 22.085], [9.182, 4.032, 19.426], [0.821, 7.13, 18.033], [9.506, 9.346, 20.129], [8.877, 6.822, 12.744], [2.05, 7.402, 12.046], [5.389, 9.747, 13.348], [7.351, 3.371, 15.466], [7.751, 2.102, 13.472], [9.8, 0.272, 12.527], [7.119, 0.107, 14.139], [5.715, 4.866, 16.621], [6.062, 0.291, 17.589], [2.728, 9.432, 12.893], [1.316, 0.878, 13.402], [9.004, 2.315, 11.754], [2.053, 3.172, 16.371], [9.833, 3.854, 16.417], [8.737, 7.035, 16.111], [9.591, 5.714, 17.747], [3.845, 4.684, 18.995], [5.697, 1.478, 15.717]]}, "structure_after_r2SCAN": {"cell_angstrom": [10.5, 10.5, 29.0], "elements": "O O O O Si O O Si Si Si O O Si O O O O Si Si O O O O O Si Si O Si O O O O O Si Si Si O Si Si Si Si O O O O O O Si O O O O O O O O O O Si Si Si O O Si O O Si O O O Si O O O Hf O O Hf O O O Hf O O Hf O Hf Hf O O O O Hf Hf Hf O O O Hf Hf O O O O O O O Hf Hf Hf Hf O O Hf Hf O O O O Hf O O Hf Hf O Hf O Hf O O O Hf O O O O O O Hf O O O O O O Sr Gd O Sr O O Gd O Gd O Gd Gd O O O Gd O O", "tags": "0100101111100111011011101001101010000000011100100110101000010000011011102121121212222122211211122112222222111111122211111211211212121212222212111111111111111111111", "positions_angstrom": [[6.782, 2.084, 7.333], [8.952, 8.983, 10.433], [2.41, 1.189, 8.131], [6.141, 0.869, 5.094], [1.477, 4.482, 11.938], [6.708, 7.78, 6.362], [5.943, 6.129, 12.44], [10.14, 9.987, 11.16], [10.101, 5.054, 9.609], [5.623, 6.83, 11.03], [0.818, 3.086, 12.422], [4.824, 8.987, 5.215], [7.979, 6.825, 6.78], [4.067, 7.711, 13.656], [4.728, 5.95, 9.925], [1.047, 4.794, 10.367], [10.348, 5.186, 8.015], [2.341, 0.39, 9.6], [8.473, 7.624, 9.716], [9.706, 1.882, 7.736], [1.134, 0.42, 10.695], [4.841, 4.048, 14.006], [9.588, 6.519, 10.208], [5.014, 4.557, 7.531], [4.742, 2.13, 10.221], [10.426, 5.354, 6.4], [1.465, 5.712, 5.948], [0.856, 2.985, 15.999], [2.256, 9.306, 9.118], [2.702, 5.34, 8.226], [9.023, 4.0, 10.082], [10.083, 3.88, 5.844], [0.378, 1.764, 15.056], [9.359, 0.531, 8.57], [7.016, 2.098, 5.721], [4.957, 0.007, 5.822], [5.346, 5.989, 5.272], [6.513, 0.741, 8.19], [1.21, 9.049, 7.854], [5.143, 7.518, 5.882], [9.977, 2.309, 6.19], [6.994, 7.251, 10.259], [0.472, 8.666, 11.762], [1.127, 5.876, 12.698], [9.336, 6.486, 5.905], [7.905, 10.429, 8.209], [3.615, 0.969, 10.381], [2.366, 6.455, 7.099], [0.948, 1.643, 5.855], [4.624, 8.139, 11.269], [6.022, 1.331, 9.612], [7.331, 5.355, 6.969], [7.894, 8.583, 13.484], [8.602, 1.874, 5.381], [4.063, 3.377, 9.444], [1.222, 7.476, 7.644], [6.362, 3.542, 5.32], [3.753, 7.246, 6.745], [2.174, 0.802, 6.535], [4.148, 3.351, 12.725], [5.979, 4.816, 6.25], [10.334, 9.829, 8.129], [5.356, 10.391, 7.419], [4.13, 4.898, 8.847], [1.809, 9.721, 6.506], [3.109, 4.365, 11.979], [4.404, 9.038, 12.751], [3.577, 0.885, 5.714], [9.375, 0.81, 10.135], [5.181, 2.737, 11.643], [7.807, 8.228, 15.083], [8.545, 7.534, 8.1], [8.174, 5.965, 21.517], [10.026, 7.239, 19.644], [2.922, 7.084, 21.813], [2.807, 9.851, 19.477], [4.784, 10.28, 18.174], [9.924, 1.832, 21.814], [6.418, 7.407, 15.422], [8.172, 8.491, 21.324], [9.913, 1.957, 19.717], [4.672, 4.5, 22.913], [4.664, 3.243, 21.33], [6.422, 8.456, 23.276], [2.922, 1.835, 21.815], [3.61, 6.015, 15.72], [6.424, 7.082, 21.808], [4.671, 9.749, 22.911], [2.925, 5.65, 23.343], [3.396, 2.097, 13.448], [1.102, 10.249, 17.726], [1.169, 8.49, 21.327], [8.33, 8.328, 19.262], [2.958, 0.759, 17.946], [4.148, 2.442, 15.453], [6.425, 5.648, 23.337], [1.17, 3.241, 21.332], [4.585, 2.348, 17.494], [4.849, 3.358, 19.172], [6.423, 1.833, 21.813], [9.923, 3.205, 23.285], [2.92, 8.457, 23.283], [6.422, 10.897, 23.34], [2.923, 10.899, 23.341], [4.672, 0.718, 21.521], [8.172, 3.24, 21.329], [6.372, 7.635, 19.691], [5.132, 6.129, 14.469], [8.149, 3.209, 19.203], [0.965, 3.487, 19.205], [4.501, 8.639, 19.278], [2.908, 7.316, 19.642], [7.626, 9.764, 15.666], [1.172, 9.746, 22.912], [8.173, 9.745, 22.91], [9.923, 10.895, 23.341], [1.653, 4.939, 18.182], [2.907, 2.305, 19.528], [8.094, 9.967, 18.192], [9.841, 0.609, 18.185], [4.669, 7.542, 17.647], [8.173, 0.716, 21.523], [2.977, 6.308, 17.525], [6.189, 6.129, 17.608], [9.922, 8.454, 23.279], [1.182, 8.651, 19.167], [6.411, 2.063, 19.692], [8.174, 4.499, 22.91], [8.333, 2.056, 17.55], [9.922, 5.648, 23.339], [6.713, 4.49, 18.804], [1.173, 4.497, 22.916], [0.871, 2.285, 17.572], [6.421, 3.208, 23.281], [3.2, 0.776, 15.942], [1.173, 0.714, 21.522], [1.175, 5.963, 21.523], [2.921, 3.207, 23.286], [9.924, 7.082, 21.81], [4.664, 8.493, 21.327], [8.037, 6.91, 17.847], [4.672, 5.967, 21.522], [9.696, 4.432, 18.933], [1.31, 7.503, 17.476], [10.001, 9.726, 19.607], [9.412, 6.946, 12.803], [2.275, 7.582, 11.807], [5.49, 10.138, 12.96], [7.95, 3.442, 15.31], [7.964, 2.445, 13.196], [9.785, 0.339, 12.524], [7.374, 0.328, 13.67], [6.229, 5.008, 16.011], [6.514, 0.625, 17.157], [2.877, 9.613, 12.583], [1.488, 0.901, 13.378], [9.301, 2.499, 11.615], [2.394, 3.422, 15.766], [10.274, 4.211, 15.994], [9.123, 7.286, 15.399], [10.063, 6.087, 17.25], [4.392, 5.119, 18.442], [6.082, 1.667, 15.262]]}, "run_times": ["melt and quench of 2 cells with the learned potential PET-MAD, 64 runs (163 atoms): 2,127 to 6,183 s each on 4 vCPUs (AMD EPYC, Intel Xeon).", "r²SCAN relaxation in VASP, 128 runs (163 atoms): 764 to 6,133 s each on 16 vCPUs (AMD EPYC, Intel Xeon).", "HSE06 single point in VASP, 4 runs (163 atoms): 1,410 to 1,821 s each on 16 vCPUs (AMD EPYC, Intel Xeon)."]}